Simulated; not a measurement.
{"formula": "LaZnPO", "space_group": "P4/nmm", "property": "point defect", "of": {"defect": "P vacancy"}, "method": {"name": "HSE06 supercell at one k-point, with the atoms held where r²SCAN left them after a search in PBEsol, and corrected for its size", "program": "VASP 6.6.1, with our DFT code for the band gap and the permittivities, and pydefect 0.10.1 for the correction", "known_error": "Seven anion vacancies' levels were 0.5 eV from measured ones on average."}, "notes": ["Charges from +3 to +1 were calculated, in a supercell of 64 atoms whose images lie 11.4 Å apart. There, at one mean-value k-point, away from Γ, VASP relaxed six defect structures with PBEsol, and then, with r²SCAN, the best at each charge that the defect held. A relaxation stops, often at its first step in the second functional, once it is predicted to gain under 4 meV more in the first or 8 meV in the second, and that gain is counted. One that runs out of steps may have up to 50 meV left. The size correction (after Kumagai and Oba) uses a static permittivity of 19 to 26 by axis.", "A shallow level's depth isn't the hybrid's own, since the model takes its mass and permittivity from the study in r²SCAN."], "values": {"host_band_gap_eV": 1.43, "stable_charges": [1, 0], "further_charges_may_be_stable": true, "transition_levels": [{"charges": "+1/0", "above_valence_band_eV": 1.43, "below_conduction_band_eV": 0.0, "kind": "shallow donor"}]}, "structure": {"origin_choice": 2, "cell": {"a": 4.028, "c": 8.94}, "sites": [["La", "2c", 0.25, 0.25, 0.3608], ["Zn", "2a", 0.75, 0.25, 0], ["P", "2c", 0.25, 0.25, 0.8388], ["O", "2b", 0.75, 0.25, 0.5]], "relaxed_in": "r²SCAN", "starting_structure": "a calculated one from the Materials Project"}, "ground_state": {"method": "r²SCAN", "program": "our DFT code", "energy_above_hull_meV_per_atom": 0, "magnetic_order": "none"}, "notes_on_the_results": {"notes": ["VASP then ran HSE06 on two of the defect's structures and on the perfect cell, with the atoms held. Those are the states that were stable in r²SCAN or might become so, and the hybrid hasn't tested any other charge. The valence-band top is the perfect cell's highest level, moved by r²SCAN's step from its k-point to the true top, and the gap of 1.4 eV is HSE06's by our DFT code.", "As the Fermi level rises through the gap, the defect's charge goes from +1 to 0. (+1/0) is shallow: no supercell had that charge, and a hydrogen-like model with a calculated band mass of 0.27 free-electron masses binds it by under 0.01 eV. No negative state was found to be stable in the gap.", "Counting from the valence-band top, the study from r²SCAN's energies, in the same gap, has (+1/0) shallow, under 0.01 eV from the conduction-band bottom by a hydrogen-like model.", "At a charge of +1, its 4 nearest Zn (at first 2.48 Å away) move about 0.05 Å inwards.", "Much of the conduction-band bottom lies on La, whose 4f levels r²SCAN misplaces, so the defect's levels are less sure than usual. No run was made at a charge of 0, so a deeper state there isn't ruled out. No run was made at a negative charge, since the search stops where PBEsol shows no level of the defect's own for more electrons, so such a state isn't ruled out.", "The remaining notes are on the crystal's structure and ground state.", "At its size, the gap in r²SCAN is typically 20 to 40% too narrow, by our tests, and can be under half the real one."]}, "run_times": {"this_property": ["Our DFT code, r²SCAN single point (8 atoms, 64 k-points): 7 s on 4 vCPUs (AMD EPYC).", "Our DFT code, HSE06 single point with band energies (8 atoms, 147 k-points, bands at 2 k-points): 52 s on 16 vCPUs (AMD EPYC).", "Our DFT code, r²SCAN single point with band energies (8 atoms, 128 k-points, bands at 4 k-points): 7 s on 4 vCPUs (AMD EPYC).", "Our DFT code, r²SCAN DFPT Γ-point phonons, permittivity and Born charges with their ground state (8 atoms, 144 k-points, 486-point k-mesh for the density and further k-points of its own for the field's response): 33 s on 16 vCPUs (AMD EPYC).", "pydefect, finite-size charge corrections, 11 runs: 2 to 3 s each on 4 vCPUs (AMD EPYC), summing to 28 s.", "Its runs, timed or not, include those on the perfect crystal, and the semilocal search for the defect's structures."]}}